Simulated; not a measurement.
{"conductor": "Al (fcc)", "boundary": "Σ13 (001) twist boundary", "disorientation_deg": 22.6, "series": ["The resistance of grain boundaries in Al (fcc): twist on (001)", "The resistance of the Σ13 (001) twist boundary in cubic conductors"], "method": "Landauer transmission at zero bias between two semi-infinite perfect crystals, from plane-wave PAW DFT in our DFT code, in r²SCAN, PBEsol and LAK (the meta-GGA of Lebeda, Aschebrock and Kümmel), all on one structure. The junction's potential comes from a slab of 364 atoms, with about 15 Å or more of each crystal, k-points that span 38 Å or more, a Gaussian smearing of 0.1 eV and no search for lower electronic states. Each crystal's potential comes from a bulk run of its own. The plane waves fade out smoothly around 300 eV in r²SCAN, 300 eV in PBEsol and 570 eV in LAK. The conductance per area, G, is averaged over the electrons' energies at 300 K, with the atoms at rest, and is summed over 440 inequivalent k-points in r²SCAN, which the program refined. With G₁ and G₂ the perfect crystals' ballistic conductances, the specific resistance is 1/G − (1/G₁ + 1/G₂)/2, a formula that takes the arriving electrons' directions to be randomised. 1 fΩ m² is 10⁻¹⁵ Ω m². In r²SCAN, PBEsol and LAK we left out the program's second self-consistent run, at 300 K and on refined k-points.", "structure_found_by": "The clean boundary is flat, ordered and at 0 K. 2,170 trials on interatomic potentials, ranked by the learned potential PET-MAD, proposed its forms. r²SCAN relaxed the best in a periodic bicrystal, whose boundaries are about 15 Å apart, and this is the lowest that ended soundly, or the simplest that ties with it. It was then set between two perfect crystals at r²SCAN's lattice, which were held at the offset of that bicrystal's grains, and r²SCAN relaxed the 24 Å between them again, in a slab with about 7 Å or more of each.", "tests": "On 15 ordered grain boundaries in 11 conductors, 25 Å of each crystal in the slab changed the resistance by at most 0.5%. Relaxing a region about 10 Å thicker around each of those boundaries changed its resistance by at most 2%. As a second code, SIESTA with TBtrans repeated 200 of our smaller ordered boundaries in PBEsol, on the same structures and by the same formula. Of those, 95 had a guest, and 183 were drawn at random. It gave no result on 2 more. Our DFT code's whole resistance differed from SIESTA's by a median 1.3%, and by at most 20%.", "lab_check": "This method missed its lab check. As a share of what measured polycrystals show for each boundary crossed, which is itself uncertain by up to twofold, the median resistance of clean coincidence boundaries was about 90% in Al, 20% in Cu and 20% in Ni. Against less certain measurements it was about 50% in Au and 80% in Mo. Aluminium's coherent twin resisted 9 times as much as in its one measurement, in each of two programs. Earlier studies by this method missed too, as real boundaries in bulk metals resisted more than the calculated ones.", "results": {"r²SCAN": {"specific_resistance_fOhm_m2": 0.231, "conductance_per_fOhm_m2": 1.095, "perfect_crystal's_ballistic_conductance_per_fOhm_m2": 1.46, "percent_of_channels_reflected": 25.2, "percent_that_must_reflect_for_want_of_a_channel_at_the_same_wavevector_of_this_cell": 3.0, "program's_estimate_of_the_k_sum's_error_in_the_conductance_percent": 0.7}, "PBEsol": {"specific_resistance_fOhm_m2": 0.186, "conductance_per_fOhm_m2": 1.197, "perfect_crystal's_ballistic_conductance_per_fOhm_m2": 1.54, "percent_of_channels_reflected": 22.3, "percent_that_must_reflect_for_want_of_a_channel_at_the_same_wavevector_of_this_cell": 3.0, "program's_estimate_of_the_k_sum's_error_in_the_conductance_percent": 0.6}, "LAK": {"specific_resistance_fOhm_m2": 0.247, "conductance_per_fOhm_m2": 1.061, "perfect_crystal's_ballistic_conductance_per_fOhm_m2": 1.44, "percent_of_channels_reflected": 26.2, "percent_that_must_reflect_for_want_of_a_channel_at_the_same_wavevector_of_this_cell": 3.0, "program's_estimate_of_the_k_sum's_error_in_the_conductance_percent": 0.6}}, "range_across_methods_as_percent_of_their_mean": 27.4, "resistivity_that_one_such_boundary_across_a_line_every_10_nm_would_add_uOhm_cm": {"r²SCAN": 2.31, "PBEsol": 1.86, "LAK": 2.47}, "copper_calculated_likewise": {"boundary": "Σ13 (001) twist boundary", "specific_resistance_fOhm_m2": {"r²SCAN": 0.112, "PBEsol": 0.114, "LAK": 0.11}, "this_boundary's_over_that": {"r²SCAN": 2.1, "PBEsol": 1.6, "LAK": 2.2}}, "the_boundary": {"about": "In r²SCAN, for the clean boundary in the periodic bicrystal. A bond joins atoms within 3.41 Å. An atom is disturbed if its neighbours lie, as a root mean square, over a tenth of the shortest bond from their places in either grain.", "lattice_constants_A": [3.995, 3.995, 3.995], "energy_J_m2": 0.477, "excess_volume_A3_per_A2": 0.27, "repeat's_area_A2": 103.7, "the_boundary's_plane_is": "no mirror or glide plane", "disturbed_atoms_per_nm2": 25.1, "net_bonds_missing_per_nm2": 15.4, "shortest_distances_A": {"bicrystal": {"Al–Al": 2.58}, "bulk": {"Al–Al": 2.82}}}, "its_electrons": {"method": "r²SCAN", "percent_reflected_at_0.15_eV_below_the_Fermi_level_at_it_and_0.15_eV_above": [25, 25, 25]}, "structure": {"repeat_in_the_plane_A": [[10.1844, 0.0, 0.0], [0.0, 10.1844, 0.0]], "lower_crystal": {"fills_the_heights_below_A": 3.129, "vectors_A": [[-1.5668, 2.3502, 0.0], [-2.3502, -1.5668, 0.0], [1.9585, -0.3917, 1.9973]], "atoms_A": [["Al", 10.772, 8.03, 6.125]]}, "atoms_between_A": [["Al", 8.812, 8.424, 4.12], ["Al", 6.462, 6.857, 4.121], ["Al", 4.112, 5.29, 4.121], ["Al", 1.762, 3.723, 4.121], ["Al", 9.596, 2.157, 4.122], ["Al", 7.245, 0.59, 4.121], ["Al", 4.895, 9.207, 4.121], ["Al", 2.545, 7.64, 4.121], ["Al", 0.195, 6.074, 4.12], ["Al", 8.029, 4.507, 4.121], ["Al", 5.678, 2.94, 4.12], ["Al", 3.329, 1.373, 4.12], ["Al", 0.978, 9.991, 4.121], ["Al", 0.583, 8.034, 6.122], ["Al", 8.42, 6.468, 6.122], ["Al", 6.07, 4.899, 6.122], ["Al", 3.719, 3.332, 6.122], ["Al", 1.37, 1.766, 6.122], ["Al", 9.202, 0.199, 6.122], ["Al", 6.854, 8.818, 6.122], ["Al", 4.503, 7.251, 6.122], ["Al", 2.15, 5.683, 6.122], ["Al", 9.987, 4.119, 6.123], ["Al", 7.635, 2.552, 6.123], ["Al", 5.285, 0.985, 6.121], ["Al", 2.935, 9.603, 6.122], ["Al", 9.594, 2.161, 8.111], ["Al", 2.54, 7.645, 8.112], ["Al", 4.109, 5.291, 8.113], ["Al", 4.892, 9.214, 8.114], ["Al", 6.462, 6.861, 8.115], ["Al", 7.242, 0.596, 8.117], ["Al", 8.029, 4.512, 8.119], ["Al", 0.974, 9.995, 8.118], ["Al", 1.76, 3.726, 8.12], ["Al", 8.811, 8.428, 8.124], ["Al", 5.676, 2.943, 8.123], ["Al", 0.191, 6.078, 8.124], ["Al", 3.326, 1.379, 8.125], ["Al", 4.496, 7.253, 10.088], ["Al", 7.645, 2.55, 10.109], ["Al", 9.206, 0.217, 10.11], ["Al", 2.152, 5.683, 10.11], ["Al", 6.07, 4.905, 10.111], ["Al", 2.924, 9.603, 10.112], ["Al", 6.85, 8.83, 10.112], ["Al", 9.979, 4.111, 10.115], ["Al", 1.355, 1.779, 10.117], ["Al", 0.589, 8.033, 10.124], ["Al", 5.281, 0.981, 10.126], ["Al", 3.723, 3.343, 10.128], ["Al", 8.412, 6.475, 10.13], ["Al", 6.42, 6.884, 12.1], ["Al", 8.819, 8.467, 12.102], ["Al", 4.864, 9.183, 12.101], ["Al", 5.71, 2.939, 12.105], ["Al", 3.295, 1.383, 12.107], ["Al", 0.193, 6.052, 12.107], ["Al", 0.963, 10.018, 12.11], ["Al", 8.026, 4.49, 12.111], ["Al", 7.268, 0.611, 12.112], ["Al", 1.743, 3.735, 12.113], ["Al", 4.121, 5.328, 12.115], ["Al", 2.565, 7.626, 12.118], ["Al", 9.586, 2.167, 12.185], ["Al", 8.349, 6.567, 13.998], ["Al", 5.187, 0.897, 14.018], ["Al", 3.843, 3.373, 14.025], ["Al", 0.631, 7.923, 14.036], ["Al", 6.872, 8.914, 14.054], ["Al", 6.138, 4.921, 14.072], ["Al", 2.8, 9.625, 14.09], ["Al", 2.167, 5.58, 14.118], ["Al", 1.408, 1.971, 14.185], ["Al", 9.813, 4.182, 14.188], ["Al", 9.39, 0.17, 14.22], ["Al", 7.565, 2.39, 14.23], ["Al", 4.49, 7.303, 14.237], ["Al", 9.551, 2.256, 16.255], ["Al", 2.42, 7.166, 16.265], ["Al", 4.647, 5.343, 16.27], ["Al", 4.227, 9.373, 16.301], ["Al", 6.43, 7.588, 16.311], ["Al", 7.825, 10.126, 16.374], ["Al", 7.182, 3.926, 16.408], ["Al", 1.7, 0.587, 16.414], ["Al", 0.974, 4.648, 16.439], ["Al", 5.626, 1.628, 16.458], ["Al", 0.0, 8.608, 16.461], ["Al", 3.15, 2.972, 16.48], ["Al", 8.828, 6.143, 16.493], ["Al", 4.42, 7.368, 18.307], ["Al", 7.58, 1.905, 18.374], ["Al", 9.878, 0.348, 18.379], ["Al", 2.863, 5.051, 18.38], ["Al", 5.987, 9.711, 18.38], ["Al", 6.747, 5.806, 18.381], ["Al", 2.092, 8.927, 18.383], ["Al", 8.307, 8.16, 18.385], ["Al", 5.196, 3.491, 18.386], ["Al", 3.641, 1.076, 18.386], ["Al", 9.136, 4.204, 18.39], ["Al", 0.539, 6.601, 18.391], ["Al", 1.251, 2.648, 18.393], ["Al", 8.731, 6.196, 20.362], ["Al", 5.599, 1.506, 20.365], ["Al", 3.236, 3.064, 20.365], ["Al", 0.105, 8.557, 20.368], ["Al", 6.366, 7.762, 20.376], ["Al", 4.034, 9.322, 20.376], ["Al", 1.674, 0.707, 20.38], ["Al", 7.161, 3.853, 20.381], ["Al", 0.899, 4.633, 20.381], ["Al", 4.806, 5.427, 20.382], ["Al", 7.937, 10.12, 20.382], ["Al", 2.472, 6.988, 20.383], ["Al", 9.507, 2.28, 20.404], ["Al", 5.199, 3.46, 22.369], ["Al", 6.768, 5.813, 22.373], ["Al", 8.334, 8.159, 22.368], ["Al", 9.901, 0.324, 22.38], ["Al", 2.852, 5.026, 22.375], ["Al", 3.635, 1.11, 22.367], ["Al", 2.067, 8.942, 22.374], ["Al", 1.286, 2.676, 22.377], ["Al", 0.5, 6.595, 22.369], ["Al", 4.418, 7.378, 22.382], ["Al", 5.982, 9.728, 22.372], ["Al", 7.547, 1.893, 22.38], ["Al", 9.117, 4.246, 22.377], ["Al", 7.156, 3.855, 24.37], ["Al", 5.589, 1.504, 24.371], ["Al", 4.023, 9.34, 24.37], ["Al", 2.456, 6.987, 24.37], ["Al", 0.891, 4.638, 24.37], ["Al", 9.508, 2.287, 24.37], ["Al", 7.941, 10.119, 24.37], ["Al", 6.376, 7.772, 24.37], ["Al", 4.809, 5.42, 24.369], ["Al", 3.242, 3.07, 24.371], ["Al", 1.675, 0.72, 24.37], ["Al", 0.107, 8.553, 24.371], ["Al", 8.725, 6.205, 24.371], ["Al", 9.115, 4.248, 26.371], ["Al", 7.548, 1.897, 26.371], ["Al", 5.981, 9.732, 26.371], ["Al", 4.415, 7.381, 26.37], ["Al", 2.848, 5.031, 26.371], ["Al", 1.281, 2.681, 26.371], ["Al", 9.898, 0.33, 26.371], ["Al", 8.332, 8.165, 26.372], ["Al", 6.765, 5.815, 26.371], ["Al", 5.198, 3.464, 26.372], ["Al", 3.631, 1.114, 26.372], ["Al", 2.064, 8.948, 26.371], ["Al", 0.497, 6.598, 26.372]], "upper_crystal": {"fills_the_heights_above_A": 27.363, "vectors_A": [[-2.3502, 1.5668, 0.0], [-1.5668, -2.3502, 0.0], [1.9585, 0.3917, 1.9973]], "atoms_A": [["Al", 5.197, 3.466, 22.369]]}}, "run_times": ["r²SCAN relaxation between two leads, in our DFT code (260 atoms): 16 s on one H100.", "r²SCAN transmission in our DFT code (364 atoms): 236 s on one H100.", "PBEsol transmission in our DFT code (364 atoms): 265 s on one H100.", "LAK transmission in our DFT code (364 atoms): 471 s on one H100."]}